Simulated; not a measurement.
{"material": "P6/mmm LaCu₂(10-11) on R-3m Pt₂Te₃(0001)", "family": "joints between two conductors", "design": {"substrate": "Pt2Te3", "film": "LaCu2", "fit": 1}, "method": "One abrupt interface between two stoichiometric slabs in vacuum, at 0 K, with the film strained to the substrate. Indices are on the axes of each space group's standard setting. Each crystal was relaxed beforehand in r²SCAN+rVV10 in VASP. The learned potential PET-MAD ranked its faces and endings, and with D3 chose the arrangement, and but for magnetic metals and some other magnets set the film's thinning and inner displacements and each slab's far face, which DFT holds as they are. r²SCAN+rVV10 in our DFT code (PAW, 480 eV, dipole correction) relaxed up to 6 Å on each side of the interface, and the same atoms of each slab alone, for up to three pairs of endings. The values are those of the pair with the highest work of separation less the cost of its two cuts, which is the potential's less what the bare slabs gain in DFT.", "check_against_measurements": {"summary": "The works were compared with published values for 30 pairs. The 6 pairs of solid elements, whose values rest on estimated surface energies, were 0.27 J/m² off (root mean square), but the 24 of a metal on a carbide, nitride or boride, mostly measured as liquid drops and then raised by 28% (the median by which the solid metals' calculated surface energies exceed their liquids' measured surface tensions), were 1.3 J/m² too high on average, and their differences hardly beat predicting none (1.15 against 1.26 J/m²). The work functions of 41 faces, nearly all of elements, were 0.31 eV off, and 0.11 eV too low on average. Works between other compounds, and the distance, are unchecked. About a fifth of the library was added after this comparison: most of its magnets, ordered alloys and semimetals, every crystal of over 24 atoms, and those with Pr, Nd or a noble gas.", "properties": {"work of separation": {"bar": "missed, with an error in a change of 1.18 J/m², against a bar of 0.45 and 1.44 for predicting no change", "least_change_taken_as_resolved": "1.45 J/m²"}, "contact potential": {"bar": "missed, with an error in a change of 0.41 eV, against a bar of 0.30 and 0.82 for predicting no change", "least_change_taken_as_resolved": "0.45 eV"}}}, "warnings": ["Nothing tests how far the two crystals would react in time, or whether this interface could be grown. Other faces, endings or oxygen contents can give very different values."], "substrate": {"formula": "Pt2Te3", "space_group": "R-3m", "lattice_lengths_A": [4.014, 4.014, 51.778], "face": "(0001)", "cells_in_the_ending": 1, "outer_planes_before_relaxing": "Te, Pt at 1.4 Å, Te at 2.7 Å", "on_the_relaxed_bare_face": "each element's outermost atom lies at a depth of 0.0 Å for Te and 1.4 Å for Pt", "bare_work_function_eV": 4.63}, "film": {"formula": "LaCu2", "space_group": "P6/mmm", "lattice_lengths_A": [4.283, 4.283, 3.848], "face": "(10-11)", "cells_in_the_ending": 1, "outer_planes_before_relaxing": "Cu, La at 0.4 Å, Cu at 0.9 Å, Cu at 2.7 Å", "on_the_relaxed_bare_face": "each element's outermost atom lies at a depth of 0.0 Å for La and 0.1 Å for Cu", "note": "The lattice lengths are the unstrained crystal's, and the bare levels the strained film's.", "bare_work_function_eV": 2.91}, "fit": "5 cells of LaCu₂(10-11) on 8 of Pt₂Te₃(0001), with [1-10-1] along [1-210], in 111.6 Å² and 155 atoms; the film is strained by +1.7% and −4.1% in the plane and +2.0% along its normal", "values": {"work_of_separation_J_per_m2": 1.32, "shortest_distance_across_A": 2.54, "contact_potential_eV": -1.73}, "standard_errors": {}, "definitions": {"work_of_separation_J_per_m2": "The energy to part the interface into two relaxed slabs, with the film still strained.", "shortest_distance_across_A": "The shortest distance between an atom of the substrate and one of the film.", "contact_potential_eV": "The film's work function less the substrate's, on the bare faces that join."}, "search": ["the learned potential PET-MAD, with D3's dispersion, relaxed 32 placings, and has a work of separation of 1.44 J/m² for this one", "Pt₂Te₃ ends, before relaxing and in one cell of its face, in Te, Pt at 1.4 Å, Te at 2.7 Å", "LaCu₂ ends, before relaxing and in one cell of its face, in Cu, La at 0.4 Å, Cu at 0.9 Å, Cu at 2.7 Å"], "other_endings": [], "bonding": "shortest distance across 2.54 Å (Cu–Te, the film's atom first); contacts within 1.17 times their covalent radii and 0.7 Å of both atoms' shortest: Cu–Te 9.9 per nm² at 2.54–3.05 Å, La–Te 5.4 per nm² at 3.10–3.72 Å", "structure": {"cell_A": [[8.027, 0.0, 0.0], [0.0, 13.904, 0.0], [0.0, 0.0, 43.2]], "symbols": "Te Pt Te Te Pt Pt Te Te Pt Te Te Pt Te Te Pt Pt Te Te Pt Te Te Pt Te Te Pt Pt Te Te Pt Te Te Pt Te Te Pt Pt Te Te Pt Te Te Pt Te Te Pt Pt Te Te Pt Te Te Pt Te Te Pt Pt Te Te Pt Te Te Pt Te Te Pt Pt Te Te Pt Te Te Pt Te Te Pt Pt Te Te Pt Te Cu La Cu Cu La Cu Cu La Cu Cu La Cu Cu La Cu Cu La Cu Cu La Cu Cu La Cu Cu La Cu Cu La Cu Cu La Cu Cu La Cu Cu La Cu Cu La Cu Cu La Cu Cu La Cu Cu La Cu Cu La Cu Cu La Cu Cu La Cu Cu La Cu Cu La Cu Cu La Cu Cu La Cu Cu La Cu", "substrate_atoms": 80, "positions_from_the_learned_potential_A": [[8.02, 2.31, 7.5], [2.0, 1.15, 8.9], [8.02, 13.9, 10.27], [0.0, 2.32, 12.97], [2.01, 1.16, 14.18], [2.01, 3.48, 15.64], [8.03, 2.32, 16.85], [2.03, 1.1, 19.5], [8.03, 13.89, 20.94], [0.11, 2.32, 22.29], [4.0, 2.31, 7.5], [6.01, 1.15, 8.9], [4.0, 13.9, 10.27], [4.01, 2.32, 12.97], [6.02, 1.16, 14.18], [6.02, 3.48, 15.64], [4.01, 2.32, 16.85], [6.03, 1.15, 19.5], [4.03, 0.02, 20.9], [4.1, 2.53, 22.31], [2.0, 5.79, 7.5], [4.0, 4.63, 8.9], [2.0, 3.47, 10.27], [2.01, 5.79, 12.97], [4.01, 4.63, 14.18], [4.01, 6.95, 15.64], [2.01, 5.79, 16.85], [4.06, 4.63, 19.36], [2.05, 3.46, 20.76], [2.03, 5.72, 22.11], [8.02, 9.26, 7.5], [2.0, 8.11, 8.9], [8.02, 6.95, 10.27], [0.0, 9.27, 12.97], [2.01, 8.11, 14.18], [2.01, 10.43, 15.64], [8.03, 9.27, 16.85], [1.94, 8.16, 19.43], [8.03, 6.96, 20.79], [7.88, 9.21, 22.56], [6.01, 5.79, 7.5], [8.02, 4.63, 8.9], [6.01, 3.47, 10.27], [6.02, 5.79, 12.97], [0.0, 4.63, 14.18], [8.03, 6.95, 15.64], [6.02, 5.79, 16.85], [0.01, 4.6, 19.39], [6.09, 3.51, 20.84], [6.02, 5.92, 22.19], [4.0, 9.26, 7.5], [6.01, 8.11, 8.9], [4.0, 6.95, 10.27], [4.01, 9.27, 12.97], [6.02, 8.11, 14.18], [6.02, 10.43, 15.64], [4.01, 9.27, 16.85], [6.02, 8.16, 19.44], [3.98, 6.94, 20.73], [3.84, 9.15, 22.21], [2.0, 12.74, 7.5], [4.0, 11.58, 8.9], [2.0, 10.42, 10.27], [2.01, 12.75, 12.97], [4.01, 11.59, 14.18], [4.01, 13.9, 15.64], [2.01, 12.75, 16.85], [3.99, 11.59, 19.45], [1.95, 10.44, 20.88], [2.07, 12.73, 22.44], [6.01, 12.74, 7.5], [8.02, 11.58, 8.9], [6.01, 10.42, 10.27], [6.02, 12.75, 12.97], [0.0, 11.59, 14.18], [8.03, 13.9, 15.64], [6.02, 12.75, 16.85], [7.99, 11.58, 19.56], [5.94, 10.41, 20.89], [5.97, 12.69, 22.29], [7.58, 9.44, 35.55], [7.91, 12.45, 35.7], [1.81, 10.04, 35.03], [3.09, 8.33, 33.63], [0.13, 8.76, 32.8], [0.38, 11.88, 32.61], [1.38, 10.61, 30.69], [6.46, 10.98, 30.23], [0.3, 8.56, 29.77], [1.4, 7.15, 28.01], [1.7, 10.29, 27.52], [6.83, 10.65, 27.1], [7.88, 9.38, 25.23], [4.95, 9.73, 25.02], [1.94, 10.13, 23.97], [2.77, 12.22, 35.55], [3.09, 1.33, 35.7], [5.02, 12.82, 35.03], [6.3, 11.11, 33.63], [3.34, 11.54, 32.8], [3.59, 0.76, 32.61], [4.59, 13.39, 30.69], [1.64, 13.76, 30.23], [3.51, 11.34, 29.77], [4.65, 9.91, 28.07], [4.81, 13.04, 27.64], [1.87, 13.44, 27.06], [2.89, 11.99, 25.25], [7.99, 12.5, 24.85], [5.08, 12.78, 24.69], [1.16, 3.88, 35.55], [1.49, 6.89, 35.7], [3.42, 4.48, 35.03], [4.69, 2.77, 33.63], [1.74, 3.2, 32.8], [1.99, 6.32, 32.61], [2.98, 5.04, 30.69], [0.04, 5.42, 30.23], [1.91, 3.0, 29.77], [2.94, 1.58, 28.01], [3.2, 4.72, 27.49], [0.24, 5.18, 26.97], [1.33, 3.76, 25.35], [6.33, 3.96, 24.62], [3.39, 4.48, 24.28], [5.98, 1.09, 35.55], [6.3, 4.11, 35.7], [0.21, 1.7, 35.03], [1.48, 13.89, 33.63], [6.55, 0.42, 32.8], [6.8, 3.54, 32.61], [7.8, 2.26, 30.69], [4.85, 2.64, 30.23], [6.72, 0.22, 29.77], [7.78, 12.73, 28.02], [8.01, 2.02, 27.64], [5.05, 2.38, 27.09], [6.13, 0.92, 25.49], [3.13, 1.2, 24.91], [0.26, 1.65, 24.75], [4.37, 6.66, 35.55], [4.7, 9.67, 35.7], [6.63, 7.26, 35.03], [7.9, 5.55, 33.63], [4.95, 5.98, 32.8], [5.2, 9.1, 32.61], [6.19, 7.83, 30.69], [3.25, 8.2, 30.23], [5.12, 5.78, 29.77], [6.14, 4.43, 27.92], [6.51, 7.51, 27.53], [3.59, 7.87, 27.12], [4.6, 6.42, 25.35], [1.69, 7.06, 24.89], [6.7, 7.26, 24.41]], "relaxed_positions_A": [[8.02, 2.31, 7.5], [2.0, 1.15, 8.9], [8.02, 13.9, 10.27], [0.0, 2.32, 12.97], [2.01, 1.16, 14.18], [2.01, 3.48, 15.64], [8.03, 2.32, 16.85], [2.02, 1.12, 19.5], [8.02, 13.9, 20.9], [0.07, 2.33, 22.25], [4.0, 2.31, 7.5], [6.01, 1.15, 8.9], [4.0, 13.9, 10.27], [4.01, 2.32, 12.97], [6.02, 1.16, 14.18], [6.02, 3.48, 15.64], [4.01, 2.32, 16.85], [6.01, 1.15, 19.5], [4.01, 0.02, 20.9], [4.07, 2.51, 22.31], [2.0, 5.79, 7.5], [4.0, 4.63, 8.9], [2.0, 3.47, 10.27], [2.01, 5.79, 12.97], [4.01, 4.63, 14.18], [4.01, 6.95, 15.64], [2.01, 5.79, 16.85], [4.05, 4.64, 19.37], [2.04, 3.47, 20.77], [2.03, 5.74, 22.13], [8.02, 9.26, 7.5], [2.0, 8.11, 8.9], [8.02, 6.95, 10.27], [0.0, 9.27, 12.97], [2.01, 8.11, 14.18], [2.01, 10.43, 15.64], [8.03, 9.27, 16.85], [1.92, 8.13, 19.42], [8.0, 6.95, 20.79], [7.91, 9.22, 22.49], [6.01, 5.79, 7.5], [8.02, 4.63, 8.9], [6.01, 3.47, 10.27], [6.02, 5.79, 12.97], [0.0, 4.63, 14.18], [8.03, 6.95, 15.64], [6.02, 5.79, 16.85], [-0.0, 4.61, 19.41], [6.06, 3.51, 20.82], [5.98, 5.91, 22.21], [4.0, 9.26, 7.5], [6.01, 8.11, 8.9], [4.0, 6.95, 10.27], [4.01, 9.27, 12.97], [6.02, 8.11, 14.18], [6.02, 10.43, 15.64], [4.01, 9.27, 16.85], [6.02, 8.15, 19.43], [3.97, 6.94, 20.73], [3.87, 9.18, 22.19], [2.0, 12.74, 7.5], [4.0, 11.58, 8.9], [2.0, 10.42, 10.27], [2.01, 12.75, 12.97], [4.01, 11.59, 14.18], [4.01, 13.9, 15.64], [2.01, 12.75, 16.85], [3.99, 11.59, 19.44], [1.96, 10.45, 20.85], [2.05, 12.74, 22.41], [6.01, 12.74, 7.5], [8.02, 11.58, 8.9], [6.01, 10.42, 10.27], [6.02, 12.75, 12.97], [0.0, 11.59, 14.18], [8.03, 13.9, 15.64], [6.02, 12.75, 16.85], [8.01, 11.58, 19.54], [5.96, 10.43, 20.86], [5.97, 12.71, 22.26], [7.61, 9.35, 35.65], [7.94, 12.37, 35.79], [1.84, 9.95, 35.12], [3.11, 8.24, 33.72], [0.16, 8.68, 32.89], [0.41, 11.8, 32.7], [1.4, 10.52, 30.78], [6.49, 10.89, 30.32], [0.33, 8.48, 29.86], [1.43, 7.1, 28.09], [1.71, 10.25, 27.53], [6.83, 10.61, 27.13], [7.86, 9.41, 25.17], [4.92, 9.73, 25.05], [1.94, 10.14, 23.98], [2.8, 12.13, 35.65], [3.12, 1.24, 35.79], [5.05, 12.73, 35.12], [6.33, 11.02, 33.72], [3.37, 11.46, 32.89], [3.62, 0.67, 32.7], [4.62, 13.3, 30.78], [1.67, 13.67, 30.32], [3.54, 11.26, 29.86], [4.67, 9.87, 28.12], [4.83, 13.01, 27.66], [1.9, 13.37, 27.14], [2.88, 12.02, 25.25], [7.99, 12.53, 24.9], [5.07, 12.81, 24.64], [1.19, 3.79, 35.65], [1.52, 6.8, 35.79], [3.45, 4.39, 35.12], [4.72, 2.68, 33.72], [1.77, 3.11, 32.89], [2.02, 6.24, 32.7], [3.01, 4.96, 30.78], [0.07, 5.33, 30.32], [1.94, 2.91, 29.86], [2.99, 1.52, 28.11], [3.25, 4.69, 27.55], [0.27, 5.13, 27.05], [1.33, 3.79, 25.33], [6.33, 4.0, 24.74], [3.39, 4.52, 24.3], [6.01, 1.01, 35.65], [6.33, 4.02, 35.79], [0.24, 1.61, 35.12], [1.51, 13.8, 33.72], [6.58, 0.33, 32.89], [6.83, 3.45, 32.7], [7.83, 2.18, 30.78], [4.88, 2.55, 30.32], [6.75, 0.13, 29.86], [7.8, 12.67, 28.08], [8.06, 1.97, 27.66], [5.09, 2.32, 27.18], [6.11, 0.94, 25.46], [3.16, 1.24, 25.03], [0.25, 1.68, 24.7], [4.4, 6.57, 35.65], [4.73, 9.59, 35.79], [6.66, 7.17, 35.12], [7.93, 5.46, 33.72], [4.98, 5.9, 32.89], [5.23, 9.02, 32.7], [6.22, 7.74, 30.78], [3.28, 8.11, 30.32], [5.15, 5.7, 29.86], [6.19, 4.37, 28.02], [6.54, 7.47, 27.56], [3.6, 7.83, 27.18], [4.58, 6.46, 25.34], [1.66, 7.02, 24.98], [6.69, 7.28, 24.43]], "largest_force_eV_per_A": 0.02}, "run_times": ["structure search with the learned potential PET-MAD and D3 (155 atoms): 157 s on 16 vCPUs (Intel Xeon).", "r²SCAN+rVV10 relaxation of a slab in our DFT code, 2 runs (80 to 155 atoms): 72 to 579 s each on 16 vCPUs (AMD EPYC, Intel Xeon).", "r²SCAN+rVV10 single point of a slab in our DFT code, 2 runs (80 to 155 atoms): 80 to 351 s each on 16 vCPUs (AMD EPYC, Intel Xeon).", "r²SCAN+rVV10 relaxation of a slab in our DFT code (75 atoms): 258 s on 16 vCPUs (AMD EPYC).", "r²SCAN+rVV10 single point of a slab in our DFT code (75 atoms): 645 s on 16 vCPUs (Intel Xeon)."]}